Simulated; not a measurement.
{"formula": "AgInO2", "space_group": "R-3m", "property": "point defect", "of": {"defect": "Ag on In's site"}, "method": {"name": "DD-RSH-CAM supercell at one k-point, with the atoms held where r²SCAN left them after a search in PBEsol, and corrected for its size", "program": "VASP 6.6.1, with our DFT code for the band gap and the permittivities, and pydefect 0.10.1 for the correction", "known_error": "This sort of defect wasn't checked systematically, but donors' levels deeper than 0.1 eV were 0.4 eV from measured ones on average, and anion vacancies' 0.2 eV."}, "notes": ["Charges from +2 to −4 were calculated, in a supercell of 64 atoms whose images lie 9.9 Å apart. There, at one k-point, VASP relaxed 19 defect structures with PBEsol, and then, with r²SCAN, the best at each charge that the defect held. A relaxation stops, often at its first step in the second functional, once it is predicted to gain under 4 meV more in the first or 8 meV in the second, and that gain is counted. One that runs out of steps may have up to 50 meV left. The size correction (after Kumagai and Oba) uses a static permittivity of 7.4 to 9.0 by axis.", "Where Ag has a partly filled d or f shell, its levels are less sure, since its structures and spins are r²SCAN's, and a hybrid too can misplace such a shell.", "Each charge's spin was chosen in PBEsol, at a k-point that splits degenerate levels, so a higher one may be the true one. Only the nearest neighbours are listed, so longer bonds may be left out.", "The remaining notes are on the crystal's structure and ground state.", "r²SCAN puts Cu's and Ag's filled d levels too high, so such a compound's gap is typically 0.8 to 1.5 eV too narrow, and can close."], "caution": "Some of these results are doubtful; see the notes after them.", "structure": {"cell": {"a": 3.284, "c": 18.951}, "sites": [["Ag", "3a", 0, 0, 0], ["In", "3b", 0, 0, 0.5], ["O", "6c", 0, 0, 0.11]], "relaxed_in": "r²SCAN", "starting_structure": "a measured one from the Crystallography Open Database"}, "values": {"host_band_gap_eV": 2.36, "stable_charges": [1, 0, -1], "transition_levels": [{"charges": "+1/0", "above_valence_band_eV": 0.1, "below_conduction_band_eV": 2.26}, {"charges": "0/-1", "above_valence_band_eV": 1.51, "below_conduction_band_eV": 0.85}]}, "ground_state": {"method": "r²SCAN", "program": "our DFT code", "energy_above_hull_meV_per_atom": 0, "magnetic_order": "none"}, "notes_on_the_results": {"notes": ["VASP then ran DD-RSH-CAM on five of the defect's structures and on the perfect cell, with the atoms held. Those are the states that were stable in r²SCAN or might become so, and the hybrid hasn't tested any other charge. The valence-band top is the perfect cell's highest level, moved by r²SCAN's step from its k-point to the true top, and the gap of 2.4 eV is DD-RSH-CAM's by our DFT code. DD-RSH-CAM's share of exact exchange falls from 100% at short range to 20% at long range, which is the inverse of the crystal's electronic permittivity, and is half way between at 0.3 Å.", "As the Fermi level rises through the gap, the defect's charge goes from +1 to 0, then −1. (+1/0) lies 0.10 eV above the valence-band top and 2.26 eV below the conduction-band bottom. (0/−1) lies 1.51 eV above the valence-band top and 0.85 eV below the conduction-band bottom.", "Counting from the valence-band top, the study from r²SCAN's energies, in HSE06's gap of 1.6 eV, has (+2/+1) at 0.07 eV; (+1/0) at 0.48 eV; (0/−1) at 1.34 eV. That puts (+2/+1) 1.54 eV, (+1/0) 1.13 eV and (0/−1) 0.27 eV below HSE06's conduction-band bottom.", "At a charge of −1, with one unpaired electron and 48% of the atoms' spin on one Ag, it has 6 O at 2.21 to 2.44 Å, where In had 6 O at 2.18 Å. At a charge of 0, with two unpaired electrons and 33% of the atoms' spin on one Ag, it has 6 O at 2.20 Å, where In had 6 O at 2.18 Å. At a charge of +1, with one unpaired electron and 71% of the atoms' spin on one Ag and two O, it has 6 O at 2.11 to 2.24 Å, where In had 6 O at 2.18 Å.", "At a charge of +2, DD-RSH-CAM leaves a force of 0.7 eV/Å, net of any in the perfect cell, on an atom of a localised state that misses being stable by 0.42 eV, so that state might gain up to some tenths of an eV by relaxing.", "The level (+1/0) lies so near the valence-band top that the charge +1 may not be stable. In our tests on nine oxides of Zn, Cd or main-group metals, DD-RSH-CAM's gap was always wider than the measured one, by 0.7 eV on average. So this gap may be too wide, and levels may lie nearer one edge or both than is given."]}, "run_times": {"this_property": ["Our DFT code, r²SCAN DFPT permittivity and Born charges with their ground state (4 atoms, 256 k-points, 256-point k-mesh for the field's response in a reduced basis): 2.1 min on 4 vCPUs (Intel Xeon).", "Our DFT code, RPA@r²SCAN dielectric matrix at one q-point with its ground state (4 atoms, 16 k-points, 530 empty bands, 150 eV screening cutoff): 2 s on 4 vCPUs (AMD EPYC).", "Our DFT code, DD-RSH-CAM single point (4 atoms, 256 k-points): 11 s on 16 vCPUs (AMD EPYC).", "Our DFT code, DD-RSH-CAM's screened stand-in single point with band energies (4 atoms, 256 k-points, bands at 3 k-points): 25 s on 16 vCPUs (AMD EPYC).", "Our DFT code, r²SCAN single point (4 atoms, 196 k-points): 3 s on 4 vCPUs (AMD EPYC).", "Our DFT code, HSE06 single point with band energies (4 atoms, 256 k-points, bands at 3 k-points): 82 s on 16 vCPUs (Intel Xeon).", "Our DFT code, r²SCAN single point with band energies (4 atoms, 432 k-points, bands at 4 k-points): 4 s on 4 vCPUs (Intel Xeon).", "Our DFT code, r²SCAN DFPT Γ-point phonons, permittivity and Born charges with their ground state (4 atoms, 256 k-points, 256-point k-mesh for the field's response in a reduced basis): 5.4 min on 4 vCPUs (Intel Xeon).", "pydefect, finite-size charge corrections, 23 runs: 2 to 3 s each on 4 vCPUs (AMD EPYC), summing to 51 s.", "Its runs, timed or not, include those on the perfect crystal, and the semilocal search for the defect's structures."]}}